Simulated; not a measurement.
{"formula": "Y4Ga2O9", "space_group": "P2_1/c", "property": "point defect", "of": {"defect": "interstitial Ga"}, "method": {"name": "HSE06 supercell at one k-point, with the atoms held where r²SCAN left them after a search in PBEsol, and corrected for its size", "program": "VASP 6.6.1, with our DFT code for the band gap and the permittivities, and pydefect 0.10.1 for the correction"}, "notes": ["Charges from +3 to +1 were calculated, in a supercell of 120 atoms whose images lie 11.4 Å apart. There, at one mean-value k-point, away from Γ, VASP relaxed eight defect structures with PBEsol, and then, with r²SCAN, the best at each charge that the defect held. A relaxation stops, often at its first step in the second functional, once it is predicted to gain under 4 meV more in the first or 8 meV in the second, and that gain is counted. One that runs out of steps may have up to 50 meV left. The size correction (after Kumagai and Oba) uses a static permittivity of 12.8 to 14.7 by axis.", "Only its likeliest places were calculated, so a lower one may have been missed. Only the nearest neighbours are listed, so longer bonds may be left out.", "The remaining notes are on the crystal's structure and ground state.", "The gap in r²SCAN is typically 20 to 30% too narrow, by our tests."], "caution": "Some of these results are doubtful; see the notes after them.", "values": {"host_band_gap_eV": 5.34, "stable_charges": null, "transition_levels": [{"charges": "+3/+1", "above_valence_band_eV": 3.12, "below_conduction_band_eV": 2.21}, {"charges": "+1/0", "above_valence_band_eV": null, "below_conduction_band_eV": null}]}, "structure": {"cell": {"a": 7.359, "b": 10.535, "c": 11.307, "beta": 107.87}, "sites": [["Y", "4e", 0.0841, 0.115, 0.4095], ["Y", "4e", 0.236, 0.6183, 0.7201], ["Y", "4e", 0.2741, 0.1001, 0.7995], ["Y", "4e", 0.4079, 0.6309, 0.058], ["Ga", "4e", 0.0851, 0.6729, 0.3914], ["Ga", "4e", 0.4463, 0.1678, 0.1209], ["O", "4e", 0.0251, 0.5149, 0.3266], ["O", "4e", 0.0351, 0.2345, 0.7478], ["O", "4e", 0.1179, 0.7393, 0.5455], ["O", "4e", 0.1882, 0.0058, 0.6052], ["O", "4e", 0.3136, 0.2356, 0.9719], ["O", "4e", 0.3213, 0.7315, 0.387], ["O", "4e", 0.3342, 0.0009, 0.3915], ["O", "4e", 0.4333, -0.0018, 0.141], ["O", "4e", 0.4783, 0.2467, 0.7688]], "relaxed_in": "r²SCAN", "starting_structure": "a calculated one from the Materials Project"}, "ground_state": {"method": "r²SCAN", "program": "our DFT code", "energy_above_hull_meV_per_atom": 29, "magnetic_order": "none"}, "notes_on_the_results": {"notes": ["VASP then ran HSE06 on three of the defect's structures and on the perfect cell, with the atoms held. Those are the states that were stable in r²SCAN or might become so, and the hybrid hasn't tested any other charge. The valence-band top is the perfect cell's highest level, moved by r²SCAN's step from its k-point to the true top, and the gap of 5.3 eV is HSE06's by our DFT code.", "The study in r²SCAN has these doubts. No charge more negative than +1 was calculated. The defect may rearrange again to take more carriers, so which of those are stable isn't known. The hybrid ran only on its structures, so a level beside a charge of 0 isn't settled here either.", "As the Fermi level rises through the gap, the defect's charge seems to go from +3 to +1, then 0. (+3/+1) lies 3.12 eV above the valence-band top and 2.21 eV below the conduction-band bottom. It takes more than one electron at once (negative U), and there the charge +2 lies 0.64 eV higher. (+1/0) isn't settled: at a charge of 0, its electron might trap itself in so polar a crystal, and no distortion that would trap it was calculated. It isn't known whether the defect can turn negative.", "Counting from the valence-band top, the study from r²SCAN's energies, in the same gap, has (+3/+1) at 3.01 eV; (+1/0) not settled. Not all of that study's levels are settled.", "At a charge of +3, it has 5 O at 1.84 to 2.06 Å. At a charge of +1, it has 3 O at 1.92 to 2.16 Å.", "HSE06 often makes so wide a gap too narrow, by a few tenths of an eV or, in the widest, by over 2 eV, so levels may lie further from one edge or both than is given, and one just inside the true gap may be missed."], "on_the_method": {"known_error": "This sort of defect wasn't checked systematically, but donors' levels deeper than 0.1 eV were 0.3 eV from measured ones on average, and anion vacancies' 0.5 eV."}}, "run_times": {"this_property": ["Our DFT code, r²SCAN single point (60 atoms, 12 k-points): 13 s on 16 vCPUs (Intel Xeon).", "Our DFT code, HSE06 single point with band energies (60 atoms, 6 k-points, bands at 1 k-point): 2.7 min on 32 vCPUs (Intel Xeon).", "Our DFT code, r²SCAN single point with band energies (60 atoms, 24 k-points, bands at 4 k-points): 22 s on 16 vCPUs (Intel Xeon).", "Our DFT code, r²SCAN DFPT Γ-point phonons, permittivity and Born charges with their ground state (60 atoms, 12 k-points, further k-points of its own for the field's response): 8.4 min on 16 vCPUs (Intel Xeon).", "pydefect, finite-size charge corrections, 14 runs: 2 to 4 s each on 4 vCPUs (AMD EPYC), summing to 43 s.", "Its runs, timed or not, include those on the perfect crystal, and the semilocal search for the defect's structures."]}}